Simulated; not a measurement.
{"material": "Tl on ZnTe(001)", "family": "semiconductors under one contact", "design": {"semiconductor": "ZnTe", "face": "(001)", "contact": "Tl"}, "name": "Tl on ZnTe(001)", "semiconductor": "ZnTe", "semiconductor_face": "(001)", "contact": "Tl", "contact_structure": "hcp", "contact_space_group": "P6_3/mmc", "spin": "none, so any magnetic order is left out", "terminating_element": null, "segregated_element": null, "method": "Periodic cells of alternating semiconductor and contact, each with two interfaces and its own orientation of the contact, which takes the strain. The learned potential PET-MAD chose each cell's endings and arrangement. Our DFT code then relaxed all but the semiconductor's middle in r²SCAN (PAW, 480 eV). A barrier joins r²SCAN's Fermi level to the bulk's HSE06 band edges through the electrostatic potential in that middle, with spin–orbit coupling in the valence edge. It and the interface energy are means of the cell's two interfaces. The interface energy is against the bulk semiconductor and the strained contact, whose strain energy is the learned potential's, at the chemical potentials given, which are in the middle of any range that is left free, and against the pure element for any added atoms. That with no reservoir has each cell at the potentials that favour it least, of those that the two crystals allow. A relaxation has settled once its forces are under 0.12 eV/Å and the next step promises under 0.03 eV, or once they are under 0.35 eV/Å and two steps have gained under 0.03 eV.", "check_against_measurements": {"summary": "The calculated electron barriers were compared with 84 published values, for cleanly laid metals and a few silicides on 16 semiconductors, and their difference between two semiconductors under one contact was 0.42 eV off (root mean square), or 0.38 eV without two partly finished cases. Diamond, SiC, GaN and ZnO were then set aside, as their barriers had been 0.6 to 1.2 eV off in separate checks of changing the contact, and on the other eleven it was 0.30 eV off, against 0.58 eV for predicting none, with barriers that were 0.16 eV too low on average, and nearly 0.4 eV on ZnS, ZnTe and CdTe. The difference between two contacts on one III–V crystal was worse than predicting none, and so was that between two nitrides or other such compounds on Si or Ge. On Ge, counting a later comparison, six of the seven contacts that were calculated under 0.35 eV measure 0.49 to 0.60. The ordered alloys, InAs, GaSb, AlSb, AlP, BP, BAs, BeTe, CdSe, the polar faces of CdS, compound contacts on any of these but Si and Ge, hole barriers, interface energies and the effect of changing the face are unchecked.", "properties": {"electron barrier": {"bar": "missed, with an error in a change of 0.42 eV, against a bar of 0.40 and 1.50 for predicting no change, once two partly finished cases are counted", "least_change_taken_as_resolved": "0.45 eV"}}, "failed": {"a barrier's change between two contacts on one III–V crystal": "an error in a change of 0.22 eV, against a bar of 0.40 and 0.17 for predicting no change", "a barrier's change between two nitrides or other such compounds on Si or Ge": "an error in a change of 0.36 eV, against a bar of 0.40 and 0.26 for predicting no change"}}, "notes": ["every interface is clean and at 0 K; the search lets the outer 3 to 4 Å of each crystal mix, which for a reactive metal can take up most or all of the contact, as that may be only 11 Å thick", "the search is short and can miss the lowest arrangement, and the barriers have no image lowering or band bending", "the k-mesh is shifted to leave out the zone's centre, so states at a band's very edge aren't sampled; a negative barrier means that the Fermi level lies in the band, and its size is rough", "VASP supplied the band edges' small steps from the k-mesh to the true extrema, and the spin–orbit shift"], "caution": "Some of these results are doubtful; see the notes after them.", "electron_barrier_eV": 1.39, "hole_barrier_eV": 0.57, "hse06_band_gap_eV": 1.96, "interface_energy_J_per_m2": 0.18, "interface_energy_with_no_reservoir_J_per_m2": 0.47, "values_are": "means over the cells", "cells_without_a_result": 0, "barrier_standard_error_eV": 0.1, "barrier_standard_error_is": "from the 0.14 eV by which such a contact's cells usually scatter", "chemical_potentials_against_the_elements_eV": {"Zn": -0.57, "Te": -0.57, "Tl": 0.0}, "cells": [{"contact_face": "(0001)", "contact_strains_percent": [3.8, -0.1], "area_angstrom2": 56.1, "formula": "Te25Tl20Zn21", "electron_barrier_eV": 1.46, "hole_barrier_eV": 0.5, "interface_energy_J_per_m2": 0.14, "rough_electron_barriers_at_the_semiconductors_upper_and_lower_faces_from_the_field_in_its_middle_eV": [1.39, 1.52], "k_mesh": [6, 4, 1], "largest_force_eV_per_angstrom": 0.069, "relaxation_settled": true, "thickest_mixed_layer_angstrom": 3.3, "contact_atoms": 20, "contact_atoms_over_3.6_angstrom_from_the_semiconductors": 9, "structure_from_the_learned_potential": {"lattice_angstrom": [[4.324, 4.324, 0.0], [-8.647, 4.324, 0.0], [1.774, 0.78, 35.498]], "species": ["Te", "Tl", "Tl", "Tl", "Tl", "Tl", "Tl", "Tl", "Te", "Te", "Te", "Zn", "Zn", "Zn", "Te", "Te", "Te", "Zn", "Zn", "Zn", "Te", "Te", "Te", "Zn", "Zn", "Zn", "Te", "Te", "Te", "Zn", "Zn", "Zn", "Te", "Te", "Te", "Zn", "Zn", "Zn", "Te", "Te", "Te", "Zn", "Zn", "Zn", "Te", "Te", "Te", "Zn", "Zn", "Zn", "Te", "Te", "Te", "Tl", "Tl", "Tl", "Tl", "Tl", "Tl", "Tl", "Tl", "Tl", "Tl", "Tl", "Tl", "Tl"], "cartesian_positions_angstrom": [[-4.12, 4.617, -14.498], [-1.779, 2.209, -14.275], [1.846, 3.262, -14.093], [-0.951, 5.523, -14.38], [-2.938, 8.321, -13.98], [-4.354, 6.405, -11.449], [-4.241, 2.223, -11.41], [-0.017, 2.152, -11.336], [-6.479, 4.299, -10.014], [-2.152, 4.351, -10.008], [2.154, 4.317, -9.996], [-4.313, 4.331, -8.409], [-8.646, 4.312, -8.41], [0.001, 4.338, -8.393], [-4.322, 6.485, -6.871], [-0.0, 2.159, -6.881], [0.001, 6.497, -6.87], [-2.162, 2.162, -5.35], [-2.162, 6.486, -5.35], [2.162, 2.162, -5.35], [-2.162, 4.324, -3.822], [-6.486, 4.324, -3.822], [2.162, 4.324, -3.822], [0.0, 0.0, -2.293], [0.0, 4.324, -2.293], [-4.324, 4.324, -2.293], [0.0, 2.162, -0.764], [0.0, 6.486, -0.764], [-4.324, 6.486, -0.764], [-2.162, 6.486, 0.764], [2.162, 2.162, 0.764], [-2.162, 2.162, 0.764], [-6.486, 4.324, 2.293], [2.162, 4.324, 2.293], [-2.162, 4.324, 2.293], [0.0, 4.324, 3.822], [-4.324, 4.324, 3.822], [0.0, 0.0, 3.822], [0.0, 6.486, 5.35], [-4.324, 6.486, 5.35], [0.0, 2.162, 5.35], [2.161, 2.163, 6.876], [-2.162, 2.161, 6.877], [-2.162, 6.483, 6.876], [2.156, 4.324, 8.405], [-2.165, 4.322, 8.404], [-6.492, 4.322, 8.401], [-4.332, 4.322, 9.924], [4.32, 4.308, 9.929], [-0.005, 4.313, 9.933], [-4.351, 6.471, 11.54], [-4.316, 2.16, 11.547], [-0.017, 2.156, 11.548], [-6.542, 4.244, 12.909], [-2.159, 4.383, 12.92], [2.165, 4.276, 12.887], [-3.418, 2.275, 15.388], [0.127, 2.782, 15.51], [-0.752, -0.402, 15.883], [-2.455, 5.998, 15.878], [-5.772, 5.033, 15.981], [2.06, 2.456, 18.707], [-3.07, 7.702, 18.732], [-0.47, 4.79, 18.192], [-1.458, 1.503, 18.415], [-3.894, 3.976, 18.43]]}, "structure_relaxed_in_r2scan": {"lattice_angstrom": [[4.324, 4.324, 0.0], [-8.647, 4.324, 0.0], [1.796, 0.812, 35.494]], "species": ["Te", "Tl", "Tl", "Tl", "Tl", "Tl", "Tl", "Tl", "Te", "Te", "Te", "Zn", "Zn", "Zn", "Te", "Te", "Te", "Zn", "Zn", "Zn", "Te", "Te", "Te", "Zn", "Zn", "Zn", "Te", "Te", "Te", "Zn", "Zn", "Zn", "Te", "Te", "Te", "Zn", "Zn", "Zn", "Te", "Te", "Te", "Zn", "Zn", "Zn", "Te", "Te", "Te", "Zn", "Zn", "Zn", "Te", "Te", "Te", "Tl", "Tl", "Tl", "Tl", "Tl", "Tl", "Tl", "Tl", "Tl", "Tl", "Tl", "Tl", "Tl"], "cartesian_positions_angstrom": [[-4.174, 4.683, -14.685], [-1.956, 2.33, -14.134], [2.02, 3.321, -13.999], [-0.969, 5.59, -14.522], [-3.026, 8.076, -14.174], [-4.321, 6.425, -11.412], [-4.257, 2.189, -11.378], [-0.003, 2.12, -11.337], [-6.459, 4.318, -10.011], [-2.154, 4.339, -10.0], [2.156, 4.307, -9.996], [-4.311, 4.326, -8.395], [-8.639, 4.315, -8.41], [0.001, 4.33, -8.391], [-4.319, 6.486, -6.868], [-0.0, 2.157, -6.875], [0.0, 6.49, -6.865], [-2.162, 2.162, -5.35], [-2.162, 6.486, -5.35], [2.162, 2.162, -5.35], [-2.162, 4.324, -3.822], [-6.486, 4.324, -3.822], [2.162, 4.324, -3.822], [0.0, 0.0, -2.293], [0.0, 4.324, -2.293], [-4.324, 4.324, -2.293], [0.0, 2.162, -0.764], [0.0, 6.486, -0.764], [-4.324, 6.486, -0.764], [-2.162, 6.486, 0.764], [2.162, 2.162, 0.764], [-2.162, 2.162, 0.764], [-6.486, 4.324, 2.293], [2.162, 4.324, 2.293], [-2.162, 4.324, 2.293], [0.0, 4.324, 3.822], [-4.324, 4.324, 3.822], [0.0, 0.0, 3.822], [0.0, 6.486, 5.35], [-4.324, 6.486, 5.35], [0.0, 2.162, 5.35], [2.163, 2.166, 6.877], [-2.164, 2.165, 6.877], [-2.162, 6.477, 6.876], [2.153, 4.329, 8.402], [-2.16, 4.32, 8.415], [-6.483, 4.319, 8.393], [-4.333, 4.319, 9.928], [4.325, 4.315, 9.911], [0.004, 4.291, 9.95], [-4.356, 6.491, 11.501], [-4.314, 2.154, 11.558], [-0.008, 2.13, 11.55], [-6.551, 4.216, 12.967], [-2.14, 4.356, 12.835], [2.18, 4.186, 12.929], [-3.642, 2.285, 15.148], [-0.086, 2.67, 15.519], [-1.013, -0.468, 16.178], [-2.542, 6.015, 15.773], [-5.946, 5.048, 16.202], [2.039, 2.55, 19.0], [-3.06, 7.72, 18.593], [-0.21, 4.918, 17.954], [-1.238, 1.609, 18.543], [-3.584, 4.019, 18.213]]}}, {"contact_face": "(0001)", "contact_strains_percent": [-0.1, -3.9], "area_angstrom2": 93.5, "formula": "Te45Tl47Zn40", "electron_barrier_eV": 1.32, "hole_barrier_eV": 0.64, "interface_energy_J_per_m2": 0.22, "rough_electron_barriers_at_the_semiconductors_upper_and_lower_faces_from_the_field_in_its_middle_eV": [1.24, 1.39], "k_mesh": [4, 2, 1], "largest_force_eV_per_angstrom": 0.04, "relaxation_settled": true, "thickest_mixed_layer_angstrom": 0.0, "contact_atoms": 47, "contact_atoms_over_3.6_angstrom_from_the_semiconductors": 36, "structure_from_the_learned_potential": {"lattice_angstrom": [[4.324, 4.324, 0.0], [-12.971, 8.647, 0.0], [-1.974, 0.455, 42.222]], "species": ["Tl", "Tl", "Tl", "Tl", "Tl", "Tl", "Tl", "Tl", "Tl", "Tl", "Tl", "Tl", "Tl", "Tl", "Te", "Te", "Te", "Te", "Te", "Zn", "Zn", "Zn", "Zn", "Zn", "Te", "Te", "Te", "Te", "Te", "Zn", "Zn", "Zn", "Zn", "Zn", "Te", "Te", "Te", "Te", "Te", "Zn", "Zn", "Zn", "Zn", "Zn", "Te", "Te", "Te", "Te", "Te", "Zn", "Zn", "Zn", "Zn", "Zn", "Te", "Te", "Te", "Te", "Te", "Zn", "Zn", "Zn", "Zn", "Zn", "Te", "Te", "Te", "Te", "Te", "Zn", "Zn", "Zn", "Zn", "Zn", "Te", "Te", "Te", "Te", "Te", "Zn", "Zn", "Zn", "Zn", "Zn", "Te", "Te", "Te", "Te", "Te", "Zn", "Zn", "Zn", "Zn", "Zn", "Te", "Te", "Te", "Te", "Te", "Tl", "Tl", "Tl", "Tl", "Tl", "Tl", "Tl", "Tl", "Tl", "Tl", "Tl", "Tl", "Tl", "Tl", "Tl", "Tl", "Tl", "Tl", "Tl", "Tl", "Tl", "Tl", "Tl", "Tl", "Tl", "Tl", "Tl", "Tl", "Tl", "Tl", "Tl", "Tl", "Tl"], "cartesian_positions_angstrom": [[-8.21, 6.928, -17.085], [-0.107, 2.944, -16.916], [-4.756, 7.987, -17.565], [-3.587, 2.118, -16.978], [-10.486, 9.463, -17.544], [-0.937, -0.241, -17.43], [-5.679, 4.721, -17.737], [-2.427, 5.61, -17.554], [-7.224, 10.364, -17.343], [-10.863, 8.611, -14.416], [-6.434, 8.649, -14.431], [2.188, 4.308, -14.354], [-2.188, 4.356, -14.407], [-2.195, 8.622, -14.501], [-8.638, 10.768, -13.064], [-8.634, 6.486, -13.084], [0.001, 2.165, -13.054], [-0.002, 6.496, -13.074], [-4.324, 6.474, -13.081], [-10.794, 10.805, -11.449], [-6.48, 10.807, -11.462], [-2.171, 2.175, -11.451], [-6.478, 6.485, -11.463], [-2.175, 6.502, -11.462], [2.166, 4.328, -9.934], [-10.803, 8.641, -9.931], [-6.481, 4.329, -9.932], [-6.478, 8.646, -9.935], [-2.159, 4.337, -9.933], [-12.967, 8.648, -8.404], [-8.639, 8.647, -8.406], [-4.32, 8.65, -8.404], [-4.32, 4.327, -8.404], [0.004, 4.327, -8.405], [0.001, 2.164, -6.879], [-8.647, 6.486, -6.876], [-8.647, 10.809, -6.878], [0.001, 6.488, -6.878], [-4.323, 6.488, -6.876], [-6.486, 10.809, -5.35], [-2.162, 6.486, -5.35], [-6.486, 6.486, -5.35], [2.162, 2.162, -5.35], [-2.162, 2.162, -5.35], [-10.809, 8.647, -3.822], [-2.162, 8.647, -3.822], [-6.486, 8.647, -3.822], [2.162, 4.324, -3.822], [-2.162, 4.324, -3.822], [-4.324, 8.647, -2.293], [0.0, 4.324, -2.293], [-4.324, 4.324, -2.293], [-8.647, 8.647, -2.293], [4.324, 4.324, -2.293], [-8.647, 6.486, -0.764], [0.0, 6.486, -0.764], [-4.324, 6.486, -0.764], [-8.647, 10.809, -0.764], [0.0, 2.162, -0.764], [-2.162, 6.486, 0.764], [2.162, 2.162, 0.764], [-2.162, 2.162, 0.764], [-6.486, 6.486, 0.764], [-6.486, 10.809, 0.764], [-2.162, 8.647, 2.293], [2.162, 4.324, 2.293], [-2.162, 4.324, 2.293], [-6.486, 8.647, 2.293], [-10.809, 8.647, 2.293], [0.0, 4.324, 3.822], [-8.647, 8.647, 3.822], [4.324, 4.324, 3.822], [-4.324, 4.324, 3.822], [-4.324, 8.647, 3.822], [0.0, 6.486, 5.35], [-8.647, 10.809, 5.35], [0.0, 2.162, 5.35], [-4.324, 6.486, 5.35], [-8.647, 6.486, 5.35], [2.16, 2.161, 6.873], [-6.486, 6.486, 6.867], [-6.486, 10.807, 6.866], [-2.162, 2.162, 6.879], [-2.161, 6.484, 6.874], [-2.16, 4.328, 8.408], [2.151, 4.316, 8.406], [-2.159, 8.656, 8.402], [-10.819, 8.636, 8.4], [-6.492, 8.647, 8.403], [-0.004, 4.316, 9.941], [-4.319, 4.376, 9.924], [-8.662, 12.905, 9.918], [-4.322, 8.691, 9.908], [-8.661, 8.61, 9.913], [-0.007, 6.506, 11.468], [0.016, 2.126, 11.464], [-4.349, 6.525, 11.514], [-8.636, 10.766, 11.53], [-8.663, 6.485, 11.557], [-6.514, 8.634, 13.016], [-10.837, 8.395, 13.056], [-6.471, 4.654, 13.094], [2.14, 3.365, 13.414], [-2.161, 5.476, 13.487], [-2.156, 2.274, 13.653], [-5.129, 9.83, 15.972], [-8.642, 8.737, 15.979], [-7.8, 11.905, 16.171], [-6.136, 6.423, 16.095], [1.746, 2.202, 16.484], [-0.59, 4.67, 16.515], [-4.019, 3.759, 16.409], [-1.562, 1.253, 16.708], [-2.938, 7.251, 16.245], [1.28, 4.456, 19.428], [0.448, 1.062, 19.373], [-0.996, 6.885, 19.293], [-2.022, 3.542, 19.372], [-3.347, 9.338, 18.909], [-4.322, 5.933, 19.086], [-10.036, 7.481, 18.954], [-6.692, 8.451, 18.828], [-9.1, 10.767, 19.14], [-1.551, 1.594, 22.064], [1.92, 2.537, 21.959], [-4.058, 3.86, 22.214], [-0.737, 4.883, 22.294], [-6.358, 6.406, 21.642], [-3.034, 7.33, 21.871], [-8.809, 8.682, 21.958], [-5.43, 9.717, 21.733], [-7.747, 12.055, 22.054]]}, "structure_relaxed_in_r2scan": {"lattice_angstrom": [[4.324, 4.324, 0.0], [-12.971, 8.647, 0.0], [-1.774, 0.342, 42.011]], "species": ["Tl", "Tl", "Tl", "Tl", "Tl", "Tl", "Tl", "Tl", "Tl", "Tl", "Tl", "Tl", "Tl", "Tl", "Te", "Te", "Te", "Te", "Te", "Zn", "Zn", "Zn", "Zn", "Zn", "Te", "Te", "Te", "Te", "Te", "Zn", "Zn", "Zn", "Zn", "Zn", "Te", "Te", "Te", "Te", "Te", "Zn", "Zn", "Zn", "Zn", "Zn", "Te", "Te", "Te", "Te", "Te", "Zn", "Zn", "Zn", "Zn", "Zn", "Te", "Te", "Te", "Te", "Te", "Zn", "Zn", "Zn", "Zn", "Zn", "Te", "Te", "Te", "Te", "Te", "Zn", "Zn", "Zn", "Zn", "Zn", "Te", "Te", "Te", "Te", "Te", "Zn", "Zn", "Zn", "Zn", "Zn", "Te", "Te", "Te", "Te", "Te", "Zn", "Zn", "Zn", "Zn", "Zn", "Te", "Te", "Te", "Te", "Te", "Tl", "Tl", "Tl", "Tl", "Tl", "Tl", "Tl", "Tl", "Tl", "Tl", "Tl", "Tl", "Tl", "Tl", "Tl", "Tl", "Tl", "Tl", "Tl", "Tl", "Tl", "Tl", "Tl", "Tl", "Tl", "Tl", "Tl", "Tl", "Tl", "Tl", "Tl", "Tl", "Tl"], "cartesian_positions_angstrom": [[-8.162, 6.873, -17.027], [-0.112, 2.902, -16.898], [-4.737, 8.009, -17.706], [-3.62, 2.12, -16.866], [-10.401, 9.453, -17.612], [-0.915, -0.232, -17.467], [-5.628, 4.756, -17.89], [-2.407, 5.666, -17.521], [-7.176, 10.391, -17.331], [-10.879, 8.597, -14.433], [-6.43, 8.645, -14.452], [2.184, 4.294, -14.331], [-2.16, 4.349, -14.383], [-2.212, 8.614, -14.54], [-8.634, 10.747, -13.042], [-8.632, 6.477, -13.083], [0.003, 2.149, -13.043], [-0.015, 6.515, -13.057], [-4.341, 6.475, -13.064], [-10.79, 10.797, -11.442], [-6.475, 10.798, -11.456], [-2.174, 2.171, -11.449], [-6.486, 6.485, -11.456], [-2.186, 6.504, -11.456], [2.16, 4.324, -9.927], [-10.804, 8.635, -9.92], [-6.489, 4.329, -9.918], [-6.48, 8.642, -9.918], [-2.162, 4.334, -9.926], [-12.971, 8.646, -8.405], [-8.642, 8.647, -8.401], [-4.324, 8.646, -8.396], [-4.323, 4.324, -8.404], [-0.0, 4.324, -8.404], [0.0, 2.161, -6.877], [-8.647, 6.486, -6.872], [-8.648, 10.81, -6.874], [0.0, 6.486, -6.876], [-4.323, 6.483, -6.871], [-6.486, 10.809, -5.35], [-2.162, 6.486, -5.35], [-6.486, 6.486, -5.35], [2.162, 2.162, -5.35], [-2.162, 2.162, -5.35], [-10.809, 8.647, -3.822], [-2.162, 8.647, -3.822], [-6.486, 8.647, -3.822], [2.162, 4.324, -3.822], [-2.162, 4.324, -3.822], [-4.324, 8.647, -2.293], [0.0, 4.324, -2.293], [-4.324, 4.324, -2.293], [-8.647, 8.647, -2.293], [4.324, 4.324, -2.293], [-8.647, 6.486, -0.764], [0.0, 6.486, -0.764], [-4.324, 6.486, -0.764], [-8.647, 10.809, -0.764], [0.0, 2.162, -0.764], [-2.162, 6.486, 0.764], [2.162, 2.162, 0.764], [-2.162, 2.162, 0.764], [-6.486, 6.486, 0.764], [-6.486, 10.809, 0.764], [-2.162, 8.647, 2.293], [2.162, 4.324, 2.293], [-2.162, 4.324, 2.293], [-6.486, 8.647, 2.293], [-10.809, 8.647, 2.293], [0.0, 4.324, 3.822], [-8.647, 8.647, 3.822], [4.324, 4.324, 3.822], [-4.324, 4.324, 3.822], [-4.324, 8.647, 3.822], [0.0, 6.486, 5.35], [-8.647, 10.809, 5.35], [0.0, 2.162, 5.35], [-4.324, 6.486, 5.35], [-8.647, 6.486, 5.35], [2.159, 2.162, 6.883], [-6.488, 6.489, 6.873], [-6.487, 10.81, 6.873], [-2.162, 2.162, 6.888], [-2.162, 6.481, 6.884], [-2.169, 4.325, 8.419], [2.148, 4.317, 8.414], [-2.177, 8.659, 8.404], [-10.823, 8.636, 8.411], [-6.506, 8.652, 8.406], [-0.009, 4.319, 9.965], [-4.338, 4.372, 9.936], [-8.667, 12.903, 9.942], [-4.341, 8.699, 9.92], [-8.667, 8.623, 9.938], [-0.042, 6.516, 11.466], [0.02, 2.124, 11.467], [-4.38, 6.533, 11.51], [-8.653, 10.772, 11.563], [-8.685, 6.489, 11.57], [-6.524, 8.634, 13.087], [-10.864, 8.386, 13.139], [-6.498, 4.699, 13.149], [2.11, 3.366, 13.477], [-2.199, 5.547, 13.512], [-2.162, 2.287, 13.639], [-5.062, 9.944, 16.037], [-8.649, 8.813, 16.101], [-7.818, 11.964, 16.419], [-6.035, 6.538, 16.013], [1.684, 2.235, 16.539], [-0.71, 4.632, 16.628], [-4.075, 3.725, 16.519], [-1.643, 1.308, 16.735], [-2.913, 7.278, 16.305], [1.364, 4.457, 19.339], [0.484, 1.051, 19.303], [-0.873, 6.921, 19.352], [-1.934, 3.586, 19.417], [-3.17, 9.411, 18.728], [-4.187, 5.989, 18.99], [-9.925, 7.501, 18.983], [-6.544, 8.505, 18.7], [-9.039, 10.728, 19.192], [-1.573, 1.537, 21.916], [1.849, 2.509, 21.778], [-4.123, 3.748, 22.195], [-0.767, 4.804, 22.272], [-6.325, 6.34, 21.41], [-3.08, 7.223, 21.684], [-8.892, 8.586, 21.936], [-5.432, 9.636, 21.538], [-7.811, 12.018, 21.91]]}}], "notes_on_the_results": {"notes": ["in cells 1 and 2 the two interfaces together are rich in the semiconductor's anions, as the search could choose among a face's endings and add atoms; a real contact with fewer to draw on could have another barrier", "in 1 of its 2 cells the two crystals have mixed, so the interface isn't abrupt: the barrier there is that of the mixed layer found, and not of the contact's own crystal and face, and the interface energy includes the heat of that reaction, as far as this thin cell and short search let it go", "the search could add or remove atoms at the chemical potentials given, as if from a reservoir, and the interface energy includes what that gained; had the two crystals been their only source, with pure elements left over, the same cells would give 0.47 J/m², or less if those elements reacted in turn", "the calculated gap is 0.2 to 0.4 eV narrower than the measured one"]}, "run_times": ["structure search with the learned potential PET-MAD, 2 runs (66 to 132 atoms): 507 to 813 s each on 16 vCPUs (AMD EPYC, Intel Xeon).", "r²SCAN relaxation in our DFT code, 2 runs (66 to 132 atoms): 90 to 245 s each on 16 vCPUs (AMD EPYC).", "r²SCAN single point in our DFT code (66 atoms): 232 s on 16 vCPUs (AMD EPYC).", "r²SCAN single point in our DFT code (132 atoms): 100 s on 60 vCPUs (Intel Xeon)."]}